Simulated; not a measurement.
{"capacitor": "A film of wurtzite ZnO (0001), 8 cation planes thick, at the polar bulk's lattice, between N-ended WN(0001) electrodes", "model": "It's a periodic stack at 0 K, which starts as one domain with abrupt, coherent interfaces, though the search may move their outermost anions. One slab of the electrode joins the film's top to the next image's bottom, which shorts the capacitor. The cell's area is 27.1 Å², each plane has 3 of the film's cations, and the electrodes are strained onto it. Unless a change is named, the film starts stoichiometric, in whole bilayers. Polarisation is counted from the flat, layered form's, so it points to the metal-polar face.", "method": "Plane-wave PAW DFT in VASP 6.6.1 at 520 eV, with 6 irreducible k-points, Gaussian smearing of 0.15 eV and no spin. For each face the learned potential PET-MAD proposed structures, from a basin-hopping search of the registry and the outermost atoms' places, at one orientation of the electrode. Where it found several low ones, they were ranked by three DFT steps each, in a film of 6 cation planes whose middle was held as in the bulk. The whole stack's atoms and its third cell vector were then relaxed in r²SCAN+rVV10, with PET-MAD proposing the steps. Every other method is a single point on that structure. A barrier is the distance from the Fermi level to the film's band edge, extrapolated to its outermost cations along the straight line of the electrostatic potential at its middle's atoms, whose slope is the field. In a polar (001) fluorite that line is fitted with a tail from each face, which falls to 31% a plane, so its field is the one that the middle would have without the faces' distortions. r²SCAN+rVV10's edges are those of a crystal that repeats the film's middle, on a Γ-centred mesh and without spin–orbit coupling. Each other method's edges are those, moved by its difference from r²SCAN+rVV10 in the bulk. r²SCAN+rVV10, PBEsol, LDA and RPBE, whose gaps are too small, are each self-consistent in the whole stack. The values with HSE06's edges keep r²SCAN+rVV10's potential and Fermi level in the stack. The polarisation is the Berry phase of the crystal that repeats the middle, and the displacement field adds the electrons' response to the film's field, by PBEsol's optical permittivity. A layer's offset is null where it lacks a fifth or more of the bulk's anions. A contact is a pair within 1.2 times the sum of its covalent radii, and isn't a bond where anions lie between two metals.", "known_errors": "These ideal interfaces miss our marks against measured ones, which are rough, oxidised and full of defects. Our 52 barriers with HSE06's edges are a mean of 0.6 eV (28%) off, counting three that we couldn't calculate as wholly wrong, and their changes between electrodes 0.47 eV (94%), with 71% of signs right. In GaN the Fermi level always came out too near the valence band, by up to 1.2 eV. In our own tests, HSE06 in the whole stack differed from its edges alone by a mean of 0.15 eV, and by up to 0.7 (25%). An electrode twice as thick moved two stacks' barriers by up to 0.07 eV (3%), and Quantum ESPRESSO matched VASP's PBEsol barriers to a mean of 0.01 eV (under 1%). The barriers' changes on switching also miss our mark. Eight are a mean of 0.7 eV (130%) from measured ones, which is worse than guessing no change. SrRuO₃'s screening length on BaTiO₃ is 2.1 and 3.4 times two measured ones. An electrode twice as thick moved two stacks' changes by 0.05 eV (14 and 10%). Faces of nearly the same energy can have very different barriers, and the search can miss a lower one. Between HfO₂, Hf₀.₅Zr₀.₅O₂ and ZrO₂ on one electrode, beyond the usual shift between those films, 30% of the barriers differed by over 0.25 eV (14% of their mean), and the worst by 2.5 eV, which can reverse the change on switching. So such a difference may come from the face that was found, and not from the film or electrode.", "numerical_checks": "The relaxation took 31 DFT points, and left a largest force of 0.041 eV/Å. A single point with spin ended with no moment over 0.05 µB. A finer k-mesh moves PBEsol's barriers by up to 0.009 eV (1.3% of its gap), and the voltage across the film from 0.256 to 0.273 V (by 7%).", "doubts": ["Some of these results are doubtful; see the notes after them."], "the_film's_bulk": {"lattice": "stress-free", "atoms_in_its_cell": 4, "that_cell's_r²SCAN+rVV10_edges_A": [3.227, 3.227, 5.199], "angles_deg": [90.0, 90.0, 120.0], "gaps_eV": {"r²SCAN+rVV10": 1.19, "PBEsol": 0.71, "LDA": 0.76, "RPBE": 0.91, "HSE06": 2.55}, "the_polar_phase's_r²SCAN+rVV10_polarisation_across_the_film_uC_per_cm2": 85.2, "its_PBEsol_optical_permittivity": 4.97}, "the_electrodes": {"crystal": "NiAs-type WN", "face": "N-ended WN(0001)", "r²SCAN+rVV10_bulk_a_b_c_A": [2.826, 2.826, 5.783], "principal_strains_to_fit_the_film_percent": [-1.1, -1.1], "atomic_planes": 7, "atoms_in_its_first_plane": {"N": 4}}, "on_switching": {"about": "The downward state is the upward one inverted. Each polarity has its own lowest interfaces, so these include any change in their bonding or registry, which a real electrode may not follow. The effective screening length is ε₀ times the barrier's change over the displacement field's, and is negative where that bonding outweighs the imperfect screening.", "either_electrode": {"electron_barrier_with_the_polarisation_pointing_away_less_towards_it_eV": {"r²SCAN+rVV10": -0.34, "PBEsol": -0.26, "LDA": -0.26, "RPBE": -0.28, "the_methods_agree_in_sign": "yes", "PBEsol_on_a_finer_k-mesh": -0.27}, "r²SCAN+rVV10_effective_screening_length_A": -0.017}}, "polarised_upwards": {"outcome": "It stays polar, with 101% of the bulk's polarisation across its middle.", "between_the_outermost_cation_planes_A": 18.35, "barriers_at_the_bottom_and_top_eV": {"HSE06's edges on r²SCAN+rVV10's line-up": {"for_electrons": [0.54, 0.88], "for_holes": [2.01, 1.67]}, "r²SCAN+rVV10": {"for_electrons": [0.09, 0.43], "for_holes": [1.09, 0.75]}, "PBEsol": {"for_electrons": [-0.21, 0.05], "for_holes": [0.91, 0.66]}, "LDA": {"for_electrons": [-0.17, 0.09], "for_holes": [0.92, 0.67]}, "RPBE": {"for_electrons": [-0.04, 0.23], "for_holes": [0.96, 0.68]}, "PBEsol_on_a_finer_k-mesh": {"for_electrons": [-0.22, 0.06], "for_holes": [0.92, 0.65]}}, "upward_field_in_the_film_MV_per_cm": {"r²SCAN+rVV10": 1.9, "PBEsol": 1.4, "LDA": 1.4, "RPBE": 1.5}, "r²SCAN+rVV10_in_the_middle": {"upward_polarisation_of_its_structure_at_no_field_uC_per_cm2": 85.8, "upward_displacement_field_uC_per_cm2": 86.6, "strain_across_the_film_percent": 0.0}, "r²SCAN+rVV10_cation_planes_from_the_bottom": {"height_A": [0.0, 2.72, 5.3, 7.91, 10.51, 13.11, 15.71, 18.35], "cations'_offset_above_their_layer's_anions_A": [0.51, 0.61, 0.63, 0.63, 0.63, 0.63, 0.63, 0.67], "that_offset_in_the_bulk_A": [0.63, 0.63, 0.63, 0.63, 0.63, 0.63, 0.63, 0.63], "states_at_the_Fermi_level_per_eV_and_cation": [0.013, 0.00073, 0.00016, 0.00012, 0.0004, 0.0017, 0.0086, 0.033], "cations'_mean_Bader_charge_e": [1.27, 1.25, 1.27, 1.27, 1.27, 1.27, 1.27, 1.29]}, "r²SCAN+rVV10_interfaces": {"bottom": {"outermost_cations_to_the_electrode's_first_plane_A": 2.95, "that_plane's_buckling_A": 0.32, "outermost_non-metals'_heights_beyond_those_cations_A": {"O": [0.5, 0.51, 0.51]}, "contacts_from_the_film_to_the_electrode": [{"pair": "Zn–N", "per_nm2": 3.7, "shortest_and_mean_A": [2.08, 2.08]}, {"pair": "O–W", "per_nm2": 11.1, "shortest_and_mean_A": [2.12, 2.13]}, {"pair": "Zn–W", "per_nm2": 3.7, "shortest_and_mean_A": [2.65, 2.65]}], "Bader_charge_of_the_electrode's_nearer_half_e_per_nm2": 2.29, "outermost_non-metals'_mean_Bader_charges_e": {"O": -1.21}, "search": "PET-MAD relaxed 192 structures, and DFT tried 3. In J/m² over the chosen one they had 0.06, 0.00, 0.27 in r²SCAN+rVV10, roughly, and -0.12, 0.00, 0.05 on PET-MAD."}, "top": {"outermost_cations_to_the_electrode's_first_plane_A": 1.92, "that_plane's_buckling_A": 0.2, "outermost_non-metals'_heights_beyond_those_cations_A": {"O": [-0.72, -0.7, -0.6]}, "contacts_from_the_film_to_the_electrode": [{"pair": "Zn–N", "per_nm2": 11.1, "shortest_and_mean_A": [2.06, 2.07]}, {"pair": "Zn–W", "per_nm2": 11.1, "shortest_and_mean_A": [3.26, 3.3]}], "Bader_charge_of_the_electrode's_nearer_half_e_per_nm2": -3.57, "outermost_non-metals'_mean_Bader_charges_e": {"O": -1.24}, "search": "Of 192 structures relaxed on PET-MAD, no other was distinct and low enough to try in DFT."}}, "r²SCAN+rVV10_structure": {"formula": "O24Zn24N16W12", "cell_A": [[0.0, 5.59, 0.0], [-4.841, 2.795, 0.0], [1.595, 0.018, 31.36]], "atoms_x_y_z_A": "N -0.75 1.39 -5.59; N -0.74 4.18 -5.55; N -3.18 2.79 -5.51; N -3.19 5.59 -5.51; W -4.05 4.13 -4.09; W -4.04 7.04 -4.09; W -1.48 5.60 -4.09; N -2.33 1.46 -3.04; N -2.35 4.13 -3.04; N -0.04 2.80 -3.02; N -4.79 2.79 -2.72; W -1.60 2.80 -1.93; Zn -4.82 2.79 -0.64; O -1.65 1.20 -0.51; O -0.20 3.53 -0.51; O -2.94 3.62 -0.50; Zn -3.21 5.58 -0.08; Zn -1.59 2.76 0.72; O -4.82 8.37 1.86; O -3.21 5.58 1.94; O -1.60 2.78 2.55; Zn -1.56 6.35 2.72; Zn -3.36 3.76 2.72; Zn -4.71 6.62 2.72; O -1.59 6.45 4.68; O -3.26 3.74 4.68; O -4.77 6.54 4.68; Zn -1.59 2.78 5.18; Zn -3.21 5.58 5.36; Zn -4.82 2.79 5.38; O -1.60 2.78 7.19; O -3.21 5.58 7.31; O -4.83 8.37 7.32; Zn -1.60 0.95 7.91; Zn -3.18 3.70 7.91; Zn -0.01 3.70 7.91; O -1.61 6.51 9.87; O -3.22 3.71 9.87; O 0.00 3.71 9.88; Zn -4.84 8.37 10.50; Zn -3.22 5.57 10.50; Zn -1.61 2.78 10.52; O -4.84 2.80 12.47; O -3.23 5.59 12.47; O -1.61 2.80 12.48; Zn -1.61 0.94 13.11; Zn -3.22 3.73 13.11; Zn 0.00 3.73 13.11; O -0.01 3.72 15.07; O -1.61 0.95 15.08; O -3.21 3.73 15.08; Zn -4.84 2.80 15.68; Zn -3.23 5.60 15.69; Zn -1.61 2.80 15.76; O -0.02 5.59 17.63; O -3.24 5.60 17.65; O -1.63 2.80 17.75; Zn -3.28 3.75 18.33; Zn -1.62 6.49 18.35; Zn -4.82 6.55 18.37; N -4.00 4.17 20.22; N -1.58 5.62 20.23; N -4.04 7.00 20.24; N -1.58 2.81 20.41; W -2.43 6.97 21.48; W -2.42 4.26 21.48; W -4.80 2.82 21.49; W -4.74 5.57 21.54; N -0.77 4.19 22.94; N -0.78 1.41 22.97; N -3.20 2.81 23.00; N -3.20 5.60 23.04; W -4.84 8.37 24.42; W -2.36 1.42 24.42; W -2.35 4.20 24.42; W -0.01 2.83 24.50"}}, "notes_on_the_results": {"doubts": ["In this stack, the bottom electrode's plane 2, counted from the film, rearranged, with atoms 0.9 Å (rms) from its crystal's sites.", "In this stack, in r²SCAN+rVV10 a band edge at a face is within 0.3 eV of the Fermi level or past it, so carriers may spill into the film and screen it more than they would with the true gap."]}, "run_times": ["r²SCAN+rVV10 relaxation of the film's bulk crystal in VASP (4 atoms): 208 s on 32 vCPUs (AMD EPYC).", "r²SCAN+rVV10, PBEsol, LDA, RPBE, TASK band edges of the film's bulk crystal in VASP (4 atoms): 60 s on 32 vCPUs (AMD EPYC).", "HSE06 band edges of the film's bulk crystal in VASP (4 atoms): 144 s on 32 vCPUs (AMD EPYC).", "r²SCAN+rVV10 Berry phases and PBEsol optical permittivity of the film's bulk crystal in VASP (4 atoms): 251 s on 32 vCPUs (AMD EPYC).", "r²SCAN+rVV10 relaxation of an electrode's bulk crystal in VASP (4 atoms): 289 s on 16 vCPUs (Intel Xeon).", "search for an interface's structure with the learned potential PET-MAD, 2 runs (52 atoms): 241 to 247 s each on 32 vCPUs (AMD EPYC).", "first relaxation of a capacitor with the learned potential PET-MAD, 4 runs (64 to 76 atoms): 13 to 19 s each on 8 vCPUs (AMD EPYC, Intel Xeon).", "r²SCAN+rVV10 relaxation of a capacitor in VASP, with steps from PET-MAD, 8 runs (64 to 76 atoms): 1,451 to 4,038 s each on 32 vCPUs (AMD EPYC, Intel Xeon).", "r²SCAN+rVV10 single point of a capacitor in VASP, with Bader charges by critic2 (76 atoms): 756 s on 32 vCPUs (AMD EPYC).", "PBEsol, LDA, RPBE single points of a capacitor in VASP (76 atoms): 783 s on 32 vCPUs (Intel Xeon).", "PBEsol single point of a capacitor in VASP (76 atoms): 787 s on 32 vCPUs (AMD EPYC).", "r²SCAN+rVV10 single point of a capacitor with spin in VASP (76 atoms): 1,624 s on 32 vCPUs (AMD EPYC).", "r²SCAN+rVV10 band edges and Berry phase of a crystal that repeats the film's middle in VASP (4 atoms): 42 s on 32 vCPUs (AMD EPYC)."]}